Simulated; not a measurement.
{"formula": "NaAc2PaSe6", "space_group": "R3", "property": "relaxed structure and formation energy", "method": {"name": "r²SCAN+rVV10", "program": "dft", "known_error": "On compounds of Pa to Cm in our tests, with or without rVV10, it missed over 50 measured formation enthalpies by 0.07 to 0.08 eV per atom and 147 volumes by 2.2% on average."}, "notes": ["The values with spin–orbit coupling rest on a further run, with no atom moved. All the others leave it out. With Pa to Cm we haven't tested the coupling's effect on the formation energy against measurement, and it can differ much between functionals and between programs.", "The hull is built from a list of measured and predicted phases of these elements, in the same method. Most of those were relaxed by a learned potential and then loosely by DFT, which in a few left the potential's cell as it was.", "In our tests the cohesive energies of Th to Cm missed by up to 1 eV per atom.", "A label such as Ac1 counts that element's sites, in the structure's order.", "The formation energy is relative to bcc Na, fcc Ac, tetragonal Pa and trigonal Se.", "Our list of phases has no other structure of this formula, so none was compared.", "Few compounds of Pa have been made, so a missing competing phase is likelier than usual.", "Actinium and protactinium have no stable isotopes, so this crystal is radioactive.", "The gap in r²SCAN+rVV10 is typically 20 to 30% too narrow, by our tests.", "With spin–orbit coupling a gap in r²SCAN+rVV10 is usually too narrow, so it needn't be nearer the real one than the gap without."], "values": {"formation_energy_eV_per_atom": -1.895, "energy_above_hull_meV_per_atom": 85, "cohesive_energy_eV_per_atom": 5.08, "band_gap_eV": 1.99, "gap_is_direct": true, "least_direct_gap_eV": 1.99, "density_g_per_cm3": 6.23, "volume_Å3_per_atom": 31.52, "magnetic_order": "none", "formation_energy_with_spin_orbit_eV_per_atom": -1.901, "band_gap_with_spin_orbit_eV": 1.81, "least_direct_gap_with_spin_orbit_eV": 1.81, "dimensions_of_bonding": 3, "is_polar": true, "nearest_neighbours_Å": {"Pa–Se": 2.76, "Na–Se": 2.87, "Ac–Se": 3.06}, "neighbours": {"Na": "6 Se (3 at 2.87 and 3 at 2.99 Å) [NaSe₆ octahedron, angles 84 to 102°]", "Ac1": "6 Se (3 at 3.06 and 3 at 3.17 Å) [AcSe₆ octahedron, angles 75 to 110°]", "Ac2": "6 Se (3 at 3.09 and 3 at 3.19 Å)", "Pa": "6 Se (3 at 2.76 and 3 at 2.77 Å) [PaSe₆ octahedron, angles 85 to 95°]", "Se1": "1 Pa at 2.77 Å, 1 Na at 2.87 Å and 2 Ac at 3.06 and 3.19 Å", "Se2": "1 Pa at 2.76 Å, 1 Na at 2.99 Å and 2 Ac at 3.09 and 3.17 Å"}, "lowest_mixture_of_other_formulas": [{"formula": "Ac2PaSe5", "space_group": "Pnma", "share_of_atoms": 0.533, "formation_energy_eV_per_atom": -2.171, "structure_is_from": "Alexandria"}, {"formula": "Na3PaSe4", "space_group": "P2/c", "share_of_atoms": 0.267, "formation_energy_eV_per_atom": -1.528, "structure_is_by_analogy": true}, {"formula": "AcSe2", "space_group": "P2_1/c", "share_of_atoms": 0.2, "formation_energy_eV_per_atom": -2.076, "structure_is_by_analogy": true}], "energy_above_that_mixture_meV_per_atom": 85}, "structure": {"cell": {"a": 7.578, "c": 19.016}, "sites": [["Na", "3a", 0, 0, 0], ["Ac", "3a", 0, 0, 0.2132], ["Ac", "3a", 0, 0, 0.7228], ["Pa", "3a", 0, 0, 0.5092], ["Se", "9b", 0.0304, 0.7303, 0.5997], ["Se", "9b", 0.0585, 0.3305, 0.0994]], "relaxed_in": "r²SCAN+rVV10", "before_relaxation": {"source": "a calculated one from the Alexandria database", "space_group": "R3", "cell": {"a": 7.626, "c": 19.734}, "sites": [["Na", "3a", 0, 0, 0], ["Ac", "3a", 0, 0, 0.2082], ["Ac", "3a", 0, 0, 0.7175], ["Pa", "3a", 0, 0, 0.5111], ["Se", "9b", 0.0188, 0.7257, 0.6001], ["Se", "9b", 0.0529, 0.3339, 0.1027]]}}, "notes_on_the_results": {"notes": ["DFT reaches this structure both by itself and after a learned potential has taken the relaxation's first steps. No distortion of lower symmetry was looked for, except any that an order of spins or orbitals brings, so the crystal may be unstable against one.", "Through its 6 Se, Na shares a face with 1 Ac, edges with 3 Ac, and corners with 3 Ac and 6 Pa. Through its 6 Se, Ac1 shares a face with 1 Na, edges with 3 Pa, and corners with 3 Na and 6 Ac (Ac–Se–Ac 116 to 124°). Through its 6 Se, Ac2 shares a face with 1 Pa, edges with 3 Na, and corners with 6 Ac (Ac–Se–Ac 116 to 124°) and 3 Pa. Through its 6 Se, Pa shares a face with 1 Ac, edges with 3 Ac, and corners with 6 Na and 3 Ac.", "No moments survive from a start with parallel spins.", "The band gap is direct, at the zone-boundary point k = (0.5, 0, 0.5). Here k is in the reciprocal axes of the conventional cell."]}, "run_times": {"relaxation_and_ground_state": ["The learned potential PET-MAD, first guess at the structure, which DFT may not use (10 atoms): 11 s on 4 vCPUs (Intel Xeon).", "r²SCAN+rVV10 single point, 4 runs (10 atoms): from 76 s (5×5×5 k-mesh) to 2.1 min (3×3×3 k-mesh, spin-polarised) on 4 vCPUs (Intel Xeon), summing to 6.4 min.", "r²SCAN+rVV10 relaxation, 2 runs (10 atoms): 4.1 min (25 k-points, 7 steps) and 6.4 min (3×3×3 k-mesh, 11 steps) on 4 vCPUs (Intel Xeon).", "r²SCAN+rVV10 single point with band energies, 2 runs (10 atoms, 3×3×3 k-mesh): 62 s (bands at 7 k-points) and 1.8 min (bands at 42 k-points) on 4 vCPUs (Intel Xeon).", "r²SCAN+rVV10+SOC single point with band energies, 2 runs (10 atoms, 25 k-points): 65 s (bands at 10 k-points) and 5.5 min (with a search for the band edges over many further k-points) on 16 vCPUs.", "Together these used 3.1 vCPU-hours."]}}